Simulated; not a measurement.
{"title": "The residual resistivity of amorphous Mo45Si30C25", "composition, at.%": {"Mo": 45.0, "Si": 30.0, "C": 25.0}, "series": ["The residual resistivity of amorphous Mo–Si–C with Mo:Si about 3:2", "The residual resistivity of amorphous Mo–Si–C with about 25 at.% C"], "method": "The Kubo–Greenwood formula, summed by our own script on the levels and velocities of plane-wave PAW DFT in VASP 6.6.1, in r²SCAN, PBEsol and LDA, all on structures that PBEsol relaxed at 520 eV on 2×2×2 k-points. Each method has one self-consistent run on each cell, on 8 other inequivalent k-points, at 400 eV, with a Gaussian smearing of 0.1 eV and the PBE PAW datasets C, Si and Mo. The runs have no spin, and no moments were tried. A periodic cell conducts perfectly by itself, so each one's conductivity, as a mean over directions, was summed with an added scattering rate η of 0.1 to 0.5 eV (a Lorentzian's half width), and fitted to 1/(ρ + aη) + cη. The result is the cells' mean ρ, and the extrapolation is our own. The atoms are at rest, so it leaves out phonons, as well as grain boundaries, surfaces, spin–orbit coupling and localisation beyond the cell.", "structures found by": "Three glasses of 140 atoms in a cube were quenched on the learned potential PET-MAD-XS, which has no spin, with every mass set to 40 u. Each random packing was held at 4200 K for 4 ps, cooled to 1260 K at a fixed volume, in 20 ps, and then further at zero pressure. The learned potential PET-MAD relaxed its atoms, and PBEsol then relaxed those and its volume. That is a far faster quench than any real one, and a deposited film may be less dense, differently ordered, partly crystalline or of several phases.", "our tests": "We haven't tested the size of the glass's cell, or the speed of its quench.", "lab check": "This method missed its lab check on glasses. r²SCAN (or PBEsol, for one with moments) was off by a factor of 1.5 on average, where our limit for passing is 1.35, against the measured resistivities of 14 amorphous alloys of transition metals with Si, Al or N. It was too low for 12 of them, and sevenfold too low for the richest in Si. It also put two of Ti with Si in the wrong order, among three pairs that differ only in composition. All were of two elements, only one had N, and none had Cu, Ru, Rh, Ir, B, C, O or two transition metals.", "results": {"r²SCAN": {"the residual resistivity, in µΩ·cm": 219, "the same from each cell alone, µΩ·cm": [247, 220, 190], "the same from η of 0.2 to 0.6 eV, µΩ·cm": 216, "states at the Fermi level, per eV and atom": 0.44}, "PBEsol": {"the residual resistivity, in µΩ·cm": 207, "the same from each cell alone, µΩ·cm": [231, 207, 183], "the same from η of 0.2 to 0.6 eV, µΩ·cm": 205, "states at the Fermi level, per eV and atom": 0.48}, "LDA": {"the residual resistivity, in µΩ·cm": 206, "the same from each cell alone, µΩ·cm": [230, 205, 183], "the same from η of 0.2 to 0.6 eV, µΩ·cm": 204, "states at the Fermi level, per eV and atom": 0.48}}, "the methods' range, as % of their mean": 6, "each element's rough share of the states at the Fermi level within the atoms' spheres, in r²SCAN, %": {"Mo": 90, "Si": 5, "C": 5}, "the relaxed cells, in PBEsol": {"density, g/cm³": 7.17, "shortest and typical distance from an atom of the first element to the nearest of the second, Å": {"C–C": [1.4, 2.76], "C–Si": [1.85, 2.45], "C–Mo": [1.98, 2.09], "Si–Si": [2.3, 2.51], "Si–Mo": [2.37, 2.48], "Mo–Mo": [2.49, 2.78]}}, "the first cell": {"vectors, Å": [[12.104, 0.0, 0.0], [0.0, 12.104, 0.0], [0.0, 0.0, 12.104]], "atoms, Å": [["C", 7.3, 5.4, 11.41], ["C", 10.66, 6.08, 6.88], ["C", 7.89, 11.68, 6.24], ["C", 0.39, 2.34, 7.69], ["C", 4.65, 11.66, 4.37], ["C", 6.5, 11.3, 9.65], ["C", 6.66, 6.54, 5.79], ["C", 3.96, 1.54, 6.16], ["C", 11.59, 3.02, 6.87], ["C", 5.15, 0.86, 6.55], ["C", 7.47, 3.52, 6.56], ["C", 9.73, 5.59, 4.32], ["C", 5.44, 7.33, 8.69], ["C", 9.63, 7.07, 10.33], ["C", 1.24, 0.09, 5.48], ["C", 1.42, 7.08, 7.51], ["C", 9.67, 9.38, 5.18], ["C", 11.4, 5.23, 9.94], ["C", 7.36, 8.66, 10.66], ["C", 6.21, 1.09, 2.36], ["C", 5.77, 3.35, 0.71], ["C", 4.4, 0.56, 0.16], ["C", 5.84, 5.08, 3.34], ["C", 9.35, 9.28, 7.96], ["C", 6.66, 9.42, 7.5], ["C", 1.75, 11.03, 4.57], ["C", 9.91, 11.78, 3.41], ["C", 2.02, 3.96, 9.93], ["C", 3.8, 2.56, 3.52], ["C", 8.53, 5.29, 8.56], ["C", 6.24, 2.03, 8.91], ["C", 10.67, 8.86, 8.3], ["C", 0.89, 3.1, 0.45], ["C", 2.25, 9.62, 8.51], ["C", 9.95, 5.71, 0.47], ["Si", 0.33, 8.21, 6.24], ["Si", 11.77, 2.35, 2.86], ["Si", 4.27, 8.65, 11.58], ["Si", 11.84, 8.22, 1.48], ["Si", 1.3, 11.33, 8.84], ["Si", 8.58, 4.81, 1.46], ["Si", 9.79, 2.38, 10.3], ["Si", 10.16, 1.26, 4.46], ["Si", 1.21, 9.72, 3.24], ["Si", 10.79, 11.39, 10.87], ["Si", 4.06, 5.52, 6.91], ["Si", 1.96, 0.47, 1.87], ["Si", 12.08, 9.14, 11.26], ["Si", 2.93, 10.42, 0.94], ["Si", 10.37, 11.57, 1.59], ["Si", 7.09, 10.73, 2.29], ["Si", 1.72, 5.87, 2.1], ["Si", 9.54, 0.93, 8.23], ["Si", 6.62, 7.73, 2.13], ["Si", 7.83, 10.64, 10.91], ["Si", 6.18, 4.44, 10.06], ["Si", 7.71, 2.55, 4.78], ["Si", 4.07, 4.0, 0.17], ["Si", 11.12, 10.45, 5.66], ["Si", 1.34, 12.05, 11.16], ["Si", 4.45, 8.93, 2.1], ["Si", 3.93, 4.98, 3.49], ["Si", 9.59, 2.6, 1.22], ["Si", 3.83, 11.83, 10.71], ["Si", 9.02, 0.71, 12.07], ["Si", 4.03, 6.35, 0.1], ["Si", 2.25, 3.77, 7.82], ["Si", 1.48, 5.45, 6.19], ["Si", 1.06, 3.24, 4.73], ["Si", 11.97, 5.05, 3.26], ["Si", 1.9, 7.22, 10.69], ["Si", 3.8, 10.02, 7.36], ["Si", 8.53, 8.41, 3.65], ["Si", 9.07, 9.26, 1.08], ["Si", 2.98, 2.05, 9.51], ["Si", 2.94, 7.64, 3.4], ["Si", 6.13, 9.48, 4.27], ["Mo", 9.55, 2.67, 6.39], ["Mo", 2.18, 1.28, 7.29], ["Mo", 6.19, 5.49, 1.19], ["Mo", 5.47, 1.46, 4.38], ["Mo", 10.6, 9.61, 3.13], ["Mo", 11.64, 0.71, 6.55], ["Mo", 1.03, 5.65, 9.02], ["Mo", 4.75, 2.98, 7.81], ["Mo", 11.4, 4.19, 1.1], ["Mo", 11.31, 4.63, 5.53], ["Mo", 10.56, 4.45, 8.19], ["Mo", 0.48, 8.54, 8.81], ["Mo", 9.47, 7.09, 8.17], ["Mo", 2.15, 3.49, 2.4], ["Mo", 9.66, 9.1, 10.2], ["Mo", 2.49, 1.97, 11.96], ["Mo", 3.78, 5.04, 9.59], ["Mo", 8.26, 0.89, 2.45], ["Mo", 2.16, 7.94, 0.93], ["Mo", 11.69, 1.23, 0.37], ["Mo", 10.35, 7.34, 5.2], ["Mo", 2.87, 0.77, 4.31], ["Mo", 1.9, 4.95, 11.86], ["Mo", 12.05, 1.19, 9.41], ["Mo", 11.39, 6.75, 11.5], ["Mo", 4.68, 11.44, 2.29], ["Mo", 5.91, 11.02, 6.18], ["Mo", 5.64, 9.41, 9.45], ["Mo", 3.61, 9.94, 4.71], ["Mo", 2.74, 7.62, 5.93], ["Mo", 3.28, 7.66, 8.62], ["Mo", 0.54, 10.6, 1.01], ["Mo", 5.2, 7.1, 4.17], ["Mo", 8.64, 5.32, 6.28], ["Mo", 7.97, 3.32, 8.65], ["Mo", 5.15, 2.21, 10.82], ["Mo", 7.72, 6.08, 3.73], ["Mo", 9.6, 3.65, 3.53], ["Mo", 0.05, 12.05, 3.64], ["Mo", 0.55, 7.38, 3.8], ["Mo", 5.9, 6.94, 10.66], ["Mo", 6.79, 3.29, 2.59], ["Mo", 9.44, 4.96, 10.6], ["Mo", 8.4, 7.19, 11.95], ["Mo", 7.95, 10.86, 8.13], ["Mo", 10.14, 6.61, 2.35], ["Mo", 8.27, 10.78, 4.47], ["Mo", 2.37, 9.79, 10.64], ["Mo", 6.48, 5.74, 7.89], ["Mo", 7.12, 1.37, 6.95], ["Mo", 3.36, 3.41, 5.38], ["Mo", 10.93, 10.92, 8.22], ["Mo", 0.07, 3.43, 10.59], ["Mo", 7.6, 3.22, 11.8], ["Mo", 6.5, 0.3, 0.41], ["Mo", 5.09, 0.25, 8.6], ["Mo", 8.05, 8.36, 6.33], ["Mo", 1.42, 10.38, 6.63], ["Mo", 6.44, 9.37, 0.38], ["Mo", 5.35, 8.08, 6.73], ["Mo", 4.45, 2.01, 1.68], ["Mo", 5.92, 4.5, 5.37], ["Mo", 7.58, 0.94, 10.01]]}, "notes_on_the_results": {"doubts": ["Up to 12 of a cell's light atoms ended within 1.6 Å of another, and so are bonded to each other."]}, "run_times": ["melting and quenching, on the learned potential PET-MAD-XS, 3 runs (140 atoms): 699 to 1,416 s each on 4 vCPUs (AMD EPYC, Intel Xeon).", "relaxations with the learned potential PET-MAD, and not DFT, 3 runs (140 atoms): 17 to 28 s each on 4 vCPUs (Intel Xeon).", "PBEsol relaxation, in VASP, 8 runs (140 atoms): 236 to 2,045 s each on 32 vCPUs (AMD EPYC, Intel Xeon).", "r²SCAN single point with optical matrix elements, in VASP, 3 runs (140 atoms): 510 to 638 s each on 32 vCPUs (AMD EPYC).", "PBEsol single point with optical matrix elements, in VASP, 3 runs (140 atoms): 332 to 732 s each on 32 vCPUs (AMD EPYC).", "LDA single point with optical matrix elements, in VASP, 3 runs (140 atoms): 368 to 579 s each on 32 vCPUs (AMD EPYC, Intel Xeon)."]}